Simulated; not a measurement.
{"formula": "NaCaRhH6", "space_group": "F-43m", "property": "band gap", "method": {"name": "HSE06, without phonons or spin–orbit coupling, but for the values that name the coupling", "program": "dft", "known_error": "In our tests on 13 compounds of Ru, Rh or Os without moments, to which it gave under 2.3 eV, HSE06's gap was always wider than the measured one, by 0.35 eV on average."}, "notes": ["If this gap lies between the filled and the empty d levels of Rh, excitations within that shell can absorb light far below it.", "HSE06's band edges were sought on its k-mesh, at points where the ground state's bands lie at or near their edges, and where its own levels pointed to a narrower gap. So a place that symmetry doesn't fix is usually taken from those bands, and is only rough.", "Coordinates of k are in the reciprocal axes of the conventional cell."], "structure": {"cell": {"a": 7.16}, "sites": [["Na", "4a", 0, 0, 0], ["Ca", "4b", 0.5, 0.5, 0.5], ["Rh", "4c", 0.25, 0.25, 0.25], ["H", "24g", 0.0193, 0.25, 0.25]], "relaxed_in": "r²SCAN", "starting_structure": "a calculated one, made by putting other elements into a structure from the Materials Project or the Crystallography Open Database and relaxing it with the learned potential PET-OMat"}, "values": {"band_gap_eV": 4.2, "gap_type": "indirect", "valence_top_at": "near k = (0.5, 0.5, 0)", "conduction_bottom_at": "X", "least_direct_gap_eV": 4.75, "least_direct_gap_at": "X", "band_gap_with_spin_orbit_eV": 4.14}, "ground_state": {"method": "r²SCAN", "program": "dft", "energy_above_hull_meV_per_atom": 0, "band_gap_eV": 3.49, "magnetic_order": "none"}, "notes_on_the_results": {"notes": ["The gap with spin–orbit coupling is HSE06's, less the 0.06 eV that the coupling takes from the gap in r²SCAN on this structure."]}, "run_times": {"this_property": ["HSE06 single point (9 atoms, 4×4×4 k-mesh): 6 s on 16 vCPUs (AMD EPYC).", "r²SCAN+SOC single point with band energies (9 atoms, 5×5×5 k-mesh, with a search for the band edges over many further k-points): 7 s on 16 vCPUs (AMD EPYC).", "Together these used 3.5 vCPU-minutes.", "Of these, the runs added for a study of the band edges with spin–orbit coupling (methods run: r²SCAN+SOC) used 1.9 vCPU-minutes.", "A calculation may also rest on runs that weren't added for it."]}}